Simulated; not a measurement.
{"formula": "Ba3BiN", "space_group": "P6_3/mmc", "property": "core-level binding energy in X-ray photoemission", "of": {"line": "Ba 3d5/2"}, "method": {"name": "HSE06 without the valence electrons' spin–orbit coupling, with a core electron taken out of one atom in a supercell of 60 atoms, and the valence electrons relaxed (ΔSCF)", "program": "dft", "known_error": "In our tests without moments, this calculation in HSE06 put 15 measured lines of elements past Ti too low by 0.4 to 2.8 eV, and in our runs it put the 3d lines of Ba and Cs about 5 eV below estimates that add r²SCAN's shift to the metal's measured line, so only differences between one element's crystals should be set against measurements."}, "notes": ["The hole leaves the supercell charged. The DFT code adds 0.17 eV for its periodic images, with the electrons' permittivity of 9.3 to 10.0 that it gives in r²SCAN.", "Counted from the valence band's top, an energy tells as much of that top as of the atom's charge, and a spectrum that is counted from the Fermi level would lie higher.", "If the valence band's top is mainly of the p states of Bi, spin–orbit coupling would raise it, and the energy with it, by tenths of an eV.", "The energies are the calculation's own, with no measured line to set their scale. In the supercell, the DFT code's search for a lower state of the electrons was off. Satellites, vibrations and surfaces are left out.", "The remaining notes are on the crystal's structure and ground state.", "Without spin–orbit coupling, the gap in r²SCAN+rVV10 of a compound of Pb, Bi or Po can be far wider than the real one, as it is in PbTe and Bi₂Te₃.", "With spin–orbit coupling a gap in r²SCAN+rVV10 is usually too narrow, so it needn't be nearer the real one than the gap without."], "caution": "The crystal's structure or ground state is in some doubt; see the notes after the results.", "values": {"binding_energy_from_the_valence_band_top_eV": 775.37, "counted_from": "the valence band's top"}, "structure": {"cell": {"a": 7.616, "c": 6.668}, "sites": [["Ba", "6h", 0.8413, 0.6826, 0.25], ["Bi", "2c", "1/3", "2/3", 0.25], ["N", "2a", 0, 0, 0]], "relaxed_in": "r²SCAN+rVV10", "starting_structure": "a calculated one from the Materials Project"}, "ground_state": {"method": "r²SCAN+rVV10", "program": "dft", "energy_above_hull_meV_per_atom": 0, "magnetic_order": "none"}, "notes_on_the_results": {"notes": ["The same calculation in plain r²SCAN gives 778.45 eV. Part of that difference is the core's own, and alike in all of the element's crystals.", "The remaining notes are on the crystal's structure and ground state.", "Learned potentials relaxed some other structures of this formula and put them higher, and DFT didn't calculate them, so one may still be lower."]}, "run_times": {"this_property": ["HSE06 single point (10 atoms, 48 k-points): 16 s on 16 vCPUs (AMD EPYC).", "r²SCAN DFPT permittivity and Born charges with their ground state (10 atoms, 150 k-points, further k-points of its own for the field's response): 33 s on 16 vCPUs (AMD EPYC).", "pydefect, image-charge correction: 1 s on 4 vCPUs (Intel Xeon).", "HSE06 ΔSCF core-level binding energy from a ground state and a spin-polarised core-hole run (60 atoms, 2×2×2 k-mesh): 1.7 h on 32 vCPUs (Intel Xeon).", "r²SCAN+rVV10 single point (10 atoms, 48 k-points): 9 s on 4 vCPUs (AMD EPYC).", "r²SCAN single point (10 atoms, 48 k-points): 10 s on 4 vCPUs (AMD EPYC).", "r²SCAN ΔSCF core-level binding energy from a ground state and a spin-polarised core-hole run (60 atoms, 2×2×2 k-mesh): 2.7 min on 16 vCPUs (AMD EPYC).", "Together these used 54 vCPU-hours."]}}